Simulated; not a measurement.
{"formula": "FeGa2SnO6", "space_group": "P1", "property": "electric field gradients and quadrupole couplings", "method": {"name": "r²SCAN+U (U = 2.5 eV on Fe)", "program": "dft", "known_error": "In our tests on 74 crystals, none a known magnet or with a U, 83 quadrupole couplings lay typically 10% from the measured ones, but small ones can be far off, and in four salts with nearly degenerate d orbitals Fe's Mössbauer splittings were mostly 1.6 to 3 times too large."}, "notes": ["The gradients are for atoms at rest. Vzz is the tensor's principal value of largest size. A coupling is the size of eQVzz/h, for the isotope's tabulated quadrupole moment Q (Stone, IAEA, INDC(NDS)-0833, 2021). A site's number counts its element's sites in the structure's order.", "Spin–orbit coupling is left out, which can move the gradients at and beside Sn. In our tests it moved some heavy elements' by next to nothing, and Bi's in Bi₂Se₃ by over half.", "The gradients are those of the magnetic state, whose order, uneven filling of the orbitals or slight distortion can give a site a gradient or an asymmetry that the structure's symmetry forbids. Where it makes a site's atoms differ, the largest is given. An NQR line leaves out the hyperfine field of that order, which would split it.", "The remaining notes are on the crystal's structure and ground state.", "In our tests on oxides, the gap in r²SCAN with a U missed measured ones by 0.5 eV on average, and was about as often too wide as too narrow.", "r²SCAN+U can choose the wrong magnetic order, or give one to a crystal that really has none."], "caution": "Some of these results are doubtful; see the notes after them.", "values": {"sites": {"Fe": {"Vzz_1e21_V_per_m2": 18.1, "asymmetry": 0.06}, "Ga1": {"Vzz_1e21_V_per_m2": 3.96, "asymmetry": 0.08, "Vzz_axis": "at 63° to its shortest bond (to O)", "isotope": "69Ga", "quadrupole_coupling_size_MHz": 16.4, "highest_NQR_line_MHz": 8.2}, "Ga2": {"Vzz_1e21_V_per_m2": 2.21, "asymmetry": 0.69, "Vzz_axis": "at 45° to its shortest bond (to O)", "isotope": "69Ga", "quadrupole_coupling_size_MHz": 9.15, "highest_NQR_line_MHz": 4.92}, "Sn": {"Vzz_1e21_V_per_m2": 4.31, "asymmetry": 0.22}, "O1": {"Vzz_1e21_V_per_m2": -7.46, "asymmetry": 0.49, "isotope": "17O", "quadrupole_coupling_size_MHz": 4.62, "highest_NQR_line_MHz": 1.33}, "O2": {"Vzz_1e21_V_per_m2": -4.78, "asymmetry": 0.8, "isotope": "17O", "quadrupole_coupling_size_MHz": 2.96, "highest_NQR_line_MHz": 0.807}, "O3": {"Vzz_1e21_V_per_m2": -6.64, "asymmetry": 0.6, "isotope": "17O", "quadrupole_coupling_size_MHz": 4.11, "highest_NQR_line_MHz": 1.16}, "O4": {"Vzz_1e21_V_per_m2": -4.56, "asymmetry": 0.69, "isotope": "17O", "quadrupole_coupling_size_MHz": 2.83, "highest_NQR_line_MHz": 0.787}, "O5": {"Vzz_1e21_V_per_m2": -7.35, "asymmetry": 0.58, "isotope": "17O", "quadrupole_coupling_size_MHz": 4.55, "highest_NQR_line_MHz": 1.29}, "O6": {"Vzz_1e21_V_per_m2": -4.99, "asymmetry": 0.66, "isotope": "17O", "quadrupole_coupling_size_MHz": 3.09, "highest_NQR_line_MHz": 0.864}}}, "structure": {"cell": {"a": 5.134, "b": 5.171, "c": 5.454, "alpha": 117.47, "beta": 90.78, "gamma": 119.6}, "sites": [["Fe", "1a", 0, 0, 0], ["Ga", "1a", 0.2194, 0.4337, 0.6461], ["Ga", "1a", 0.7201, 0.4366, 0.1453], ["Sn", "1a", 0.5096, 0.0122, 0.5159], ["O", "1a", 0.1001, 0.5277, 0.3406], ["O", "1a", 0.3372, 0.2508, 0.8301], ["O", "1a", 0.4271, 0.24, 0.3302], ["O", "1a", 0.5888, 0.9072, 0.8305], ["O", "1a", 0.8188, 0.9097, 0.3389], ["O", "1a", 0.9246, 0.4998, 0.8301]], "relaxed_in": "r²SCAN+U (U = 2.5 eV on Fe)", "starting_structure": "a calculated one from the Alexandria database"}, "ground_state": {"method": "r²SCAN+U", "program": "dft", "energy_above_hull_meV_per_atom": 63, "magnetic_order": "ferromagnetic", "kind_of_order_is_decided_in_this_method": false}, "notes_on_the_results": {"notes": ["By Löwdin's projections, Ga1's p orbital along the axis of Vzz holds 0.44 electrons, and the two across it 0.44 each on average; Ga2's p orbital along the axis of Vzz holds 0.43 electrons, and the two across it 0.45 each on average. These counts move charge from anions to cations, so they compare only between sites with like neighbours, and to about 0.03 electron. In our tests an imbalance of under 0.2 electron followed the gradient poorly.", "Where the asymmetry is near 1, Vzz's sign and axis say little.", "The remaining notes are on the crystal's structure and ground state.", "The magnetic order is undecided, since the lowest states are too close to rank with confidence.", "The gap depends on the order: in r²SCAN+U and on the same k-points, another state, with opposed spins and no net moment, has a gap that is 0.07 eV wider.", "The electrons with a U may settle in several states, and this is the lowest that a search found in this cell."]}, "run_times": {"this_property": ["r²SCAN+U single point with electric field gradients (10 atoms, 384 k-points, spin-polarised): 45 s on 16 vCPUs (AMD EPYC).", "r²SCAN+U single point (10 atoms, 384 k-points, spin-polarised): 57 s on 16 vCPUs (AMD EPYC).", "Together these used 27 vCPU-minutes."]}}